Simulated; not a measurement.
{"material": "amorphous SiO₂/largely crystalline HfO₂ with an oxide layer of 75% Be and 25% Ca", "family": "dipole layers between amorphous silica and largely crystalline hafnia", "design": {"dopant": "Be", "codopant": "Ca", "share": 25}, "added_cations_1e14_per_cm2": {"Be": 5.44, "Ca": 1.81}, "method": "Learned potentials made this structure. NEP89 quenched the two films, and PET-MAD relaxed them, and then, with every mass set to 25 u, melted the middle of the stack at 5000 K, held it at 3200 K for 4.5 ps, cooled it to 1400 K in 9 ps and then to 100 K, and relaxed it. r²SCAN at 500 eV (PAW, Γ point, dipole correction) then relaxed it for up to 12 steps, towards 0.12 eV/Å. Atoms tagged 0 stayed where the potentials put them, and those tagged 2 moved as one body. The undoped stacks' and crystalline oxides' values were calculated beforehand in the DFT code, with the same PAW files. A threshold shift is the vacuum step of a blank, which is the same stack with a layer of HfO₂, less this stack's.", "check_against_measurements": "This method missed its check: for six elements, differences between mean shifts were 0.32 V off, where 0.25 was allowed and predicting no change gives 0.44. That supports a large change's direction, and not its size. The other quantities are unchecked. No measured shift was compared for Be. No measured shift was compared for Ca.", "limits": "There is no silicon channel, gate metal or fixed charge, and the layer was put at the interface by hand. The potentials have no explicit long-range electrostatics. PET-MAD's energies favour large dipoles more than r²SCAN's do, so it probably exaggerates differences between layers. The slab's free faces can set its gap. The melt's height is fixed by an assumed volume for each oxide, which the added thickness mostly repeats.", "note": "This is one small glass. Its step scatters from glass to glass by 0.6 to 1.2 V, depending on the layer, so only the mean of many is a prediction. A state's shares are as the DFT code divides it among the atoms, and another division would give other shares.", "zero_of_the_shifts": "The blank only adds HfO₂ to HfO₂, which should shift nothing, yet its vacuum step lies 0.26 ± 0.05 V from that of the stack with no layer, for an unknown cause. So the zero of these shifts is unsure by about that much, and those from the blank were mostly more negative than the measured ones. This layer's mean shift is negative from the blank and positive from the stack with no layer, so the calculation doesn't show which way it moves a threshold.", "threshold_shift_of_all_cells_V": {"mean": -0.222, "standard_error": 0.069, "cells": 128, "mean_from_the_stack_with_no_layer": 0.042}, "r2SCAN": {"vacuum_step_hafnia_less_silica_eV": -1.554, "slab_gap_eV": 3.517, "highest_filled_state_shares": {"Si": 0.05, "O": 0.93, "Hf": 0.0, "Ca": 0.0, "Be": 0.02}, "lowest_empty_state_shares": {"Si": 0.0, "O": 0.39, "Hf": 0.61, "Ca": 0.0, "Be": 0.0}, "threshold_shift_V": 0.933, "largest_force_left_eV_per_angstrom": 0.623, "dopants": {"Be": {"effective_coordination_number": 3.4, "oxygen_bond_angstrom": 1.593, "share_of_its_oxygens_on_Si": 0.74, "share_of_its_oxygens_on_Hf": 0.47}, "Ca": {"effective_coordination_number": 6.08, "oxygen_bond_angstrom": 2.397, "share_of_its_oxygens_on_Si": 0.57, "share_of_its_oxygens_on_Hf": 0.64}}, "Si_O_Si_bridges": 40, "oxygens_on_one_Si": 16, "O_O_bonds": 0}, "structure_from_the_learned_potentials": {"cell_angstrom": [10.5, 10.5, 28.0], "elements": "Si O O Si Si O O O O Si O O O Si O Si O Si O O O O Si O Si Si Si Si O O Si O O O Si Si Si Si O O O O Si O O O Si O O O O O O O O Si O O O O O O O O O Si O Si O Si O Si O O O Hf O O Hf O Hf Hf Hf O O Hf Hf O Hf O O O Hf O Hf O O O O O Hf Hf O O Hf O Hf O O O O O O Hf Hf O O Hf O O O O O Hf O Hf O O O Hf O Hf O O O Hf Hf O O Hf O O O O O O Ca O O O Be Be O Ca Be Be O O Be Be", "tags": "0111101011101010110111000111001100110100100001010011111111011110001000012122112121212112222112111121222122111121111221221211222222122112121121211111111111111111", "positions_angstrom": [[6.169, 8.598, 8.568], [1.182, 10.262, 11.03], [9.962, 3.09, 9.923], [10.173, 9.942, 10.83], [7.537, 5.935, 11.416], [3.147, 6.063, 6.809], [3.525, 6.286, 10.86], [7.966, 6.501, 6.066], [5.278, 8.109, 9.834], [8.593, 10.236, 13.449], [9.062, 4.654, 15.153], [3.481, 0.656, 8.229], [7.319, 6.013, 13.006], [1.668, 5.991, 7.5], [5.311, 7.778, 12.368], [1.436, 3.488, 6.2], [0.809, 7.7, 14.398], [1.464, 1.664, 14.588], [7.749, 8.847, 8.76], [0.063, 2.556, 14.838], [5.076, 1.31, 10.247], [2.553, 9.373, 13.163], [9.06, 3.06, 6.546], [9.16, 4.525, 7.19], [2.323, 1.757, 8.417], [10.093, 4.175, 11.09], [4.048, 3.127, 13.642], [1.915, 6.364, 10.594], [2.502, 4.258, 5.187], [5.231, 5.897, 5.409], [8.811, 7.868, 9.462], [8.64, 4.849, 11.034], [0.892, 1.212, 8.938], [1.892, 6.64, 8.979], [4.989, 6.972, 10.968], [10.326, 4.1, 14.291], [6.396, 6.218, 6.553], [1.933, 7.904, 13.167], [6.425, 4.864, 7.49], [9.197, 1.808, 7.579], [5.268, 6.794, 15.151], [5.918, 7.503, 7.409], [6.14, 3.351, 6.913], [2.119, 2.193, 6.864], [5.834, 2.175, 7.983], [2.905, 2.667, 9.686], [3.899, 4.96, 5.837], [3.097, 6.828, 13.534], [10.445, 3.09, 5.606], [4.702, 3.563, 6.164], [1.371, 7.426, 11.706], [3.237, 0.97, 11.956], [0.923, 5.068, 10.87], [10.135, 3.556, 12.673], [8.129, 7.319, 10.821], [3.79, 2.09, 10.958], [4.133, 3.31, 12.014], [9.236, 0.604, 10.076], [7.493, 2.953, 6.031], [4.385, 4.578, 14.35], [8.634, 1.312, 13.286], [10.125, 8.662, 9.834], [0.879, 1.015, 13.226], [9.209, 6.753, 8.397], [0.376, 6.528, 6.579], [5.028, 0.92, 8.648], [9.465, 9.522, 12.267], [9.854, 1.72, 9.062], [5.696, 10.062, 8.148], [9.309, 6.097, 6.949], [1.32, 4.409, 7.56], [3.858, 6.09, 14.716], [7.372, 10.094, 20.995], [7.761, 6.038, 16.792], [2.119, 2.358, 22.761], [5.623, 3.73, 21.285], [9.132, 6.064, 18.89], [0.448, 3.524, 17.265], [3.874, 6.314, 22.388], [1.951, 8.763, 19.156], [2.122, 3.728, 21.288], [5.67, 10.088, 17.393], [9.122, 8.98, 21.288], [7.252, 8.641, 17.06], [5.625, 5.168, 22.812], [7.19, 2.203, 18.721], [0.323, 7.354, 18.617], [7.371, 7.568, 20.804], [0.374, 6.315, 22.388], [0.369, 7.567, 20.804], [9.122, 7.61, 22.761], [5.666, 8.717, 19.151], [1.906, 10.015, 17.393], [5.624, 10.418, 22.811], [2.074, 4.78, 17.442], [5.568, 0.936, 19.024], [0.345, 6.066, 16.866], [9.154, 3.175, 19.128], [2.119, 7.608, 22.763], [0.37, 8.675, 17.033], [2.121, 8.979, 21.289], [7.374, 6.315, 22.387], [3.867, 7.567, 20.805], [3.749, 3.812, 17.181], [0.372, 1.066, 22.386], [0.372, 10.093, 20.998], [0.553, 2.18, 18.756], [5.448, 6.358, 18.288], [2.323, 1.055, 18.608], [1.869, 0.642, 15.737], [0.368, 2.317, 20.802], [2.787, 6.15, 15.966], [8.605, 7.397, 14.713], [9.138, 4.584, 17.453], [7.307, 7.268, 18.539], [9.122, 10.418, 22.811], [3.866, 2.317, 20.802], [6.649, 7.627, 13.916], [0.374, 4.844, 20.998], [2.123, 10.417, 22.812], [2.225, 6.288, 18.735], [5.62, 2.36, 22.757], [3.756, 9.068, 17.349], [3.905, 7.565, 18.721], [2.125, 5.167, 22.813], [3.873, 1.066, 22.386], [9.12, 2.36, 22.757], [3.873, 4.843, 20.998], [5.62, 7.609, 22.76], [9.123, 3.731, 21.286], [7.511, 3.432, 17.185], [7.373, 1.066, 22.384], [3.872, 10.093, 20.998], [10.39, 0.568, 17.829], [2.149, 3.53, 19.184], [5.622, 8.981, 21.287], [4.02, 2.31, 18.579], [7.368, 2.319, 20.801], [5.645, 3.509, 19.148], [9.022, 9.754, 17.075], [9.124, 5.168, 22.811], [9.092, 8.674, 18.961], [7.373, 4.846, 20.996], [5.43, 10.12, 15.359], [7.616, 0.632, 17.481], [2.587, 2.758, 14.251], [5.758, 4.74, 16.697], [7.136, 9.524, 13.39], [5.037, 1.951, 14.125], [9.336, 9.767, 14.918], [1.135, 6.355, 15.374], [1.933, 0.124, 12.275], [4.668, 1.402, 16.845], [4.798, 10.173, 13.003], [9.866, 8.271, 14.61], [8.49, 6.075, 15.415], [6.061, 5.751, 10.766], [1.017, 5.103, 14.442], [10.023, 1.886, 13.23], [5.002, 1.098, 15.388]]}, "structure_after_r2SCAN": {"cell_angstrom": [10.5, 10.5, 28.0], "elements": "Si O O Si Si O O O O Si O O O Si O Si O Si O O O O Si O Si Si Si Si O O Si O O O Si Si Si Si O O O O Si O O O Si O O O O O O O O Si O O O O O O O O O Si O Si O Si O Si O O O Hf O O Hf O Hf Hf Hf O O Hf Hf O Hf O O O Hf O Hf O O O O O Hf Hf O O Hf O Hf O O O O O O Hf Hf O O Hf O O O O O Hf O Hf O O O Hf O Hf O O O Hf Hf O O Hf O O O O O O Ca O O O Be Be O Ca Be Be O O Be Be", "tags": "0111101011101010110111000111001100110100100001010011111111011110001000012122112121212112222112111121222122111121111221221211222222122112121121211111111111111111", "positions_angstrom": [[6.169, 8.598, 8.568], [1.371, 10.142, 10.805], [9.876, 3.15, 9.847], [10.342, 9.893, 10.666], [7.693, 6.089, 11.678], [3.147, 6.063, 6.809], [3.647, 6.313, 10.823], [7.966, 6.501, 6.066], [5.387, 8.117, 9.916], [8.75, 10.268, 13.167], [9.158, 4.634, 14.736], [3.481, 0.656, 8.229], [7.524, 6.255, 13.304], [1.668, 5.991, 7.5], [5.389, 7.849, 12.482], [1.436, 3.488, 6.2], [0.888, 7.648, 14.213], [1.536, 1.556, 14.319], [7.749, 8.847, 8.76], [0.149, 2.448, 14.6], [5.12, 1.303, 10.239], [2.68, 9.336, 12.969], [9.06, 3.06, 6.546], [9.16, 4.525, 7.19], [2.323, 1.757, 8.417], [10.169, 4.213, 11.006], [4.126, 3.089, 13.506], [2.03, 6.33, 10.552], [2.502, 4.258, 5.187], [5.231, 5.897, 5.409], [8.834, 7.885, 9.45], [8.795, 4.975, 11.298], [0.892, 1.212, 8.938], [1.892, 6.64, 8.979], [5.103, 7.008, 11.107], [10.493, 4.005, 14.086], [6.396, 6.218, 6.553], [2.025, 7.891, 13.015], [6.425, 4.864, 7.49], [9.197, 1.808, 7.579], [5.238, 6.785, 15.089], [5.918, 7.503, 7.409], [6.14, 3.351, 6.913], [2.119, 2.193, 6.864], [5.834, 2.175, 7.983], [2.944, 2.713, 9.618], [3.899, 4.96, 5.837], [3.122, 6.752, 13.386], [10.445, 3.09, 5.606], [4.702, 3.563, 6.164], [1.411, 7.398, 11.594], [3.271, 1.012, 11.842], [1.046, 5.02, 10.776], [10.383, 3.475, 12.489], [8.242, 7.386, 10.875], [3.825, 2.144, 10.882], [4.186, 3.369, 11.894], [9.317, 0.584, 10.075], [7.493, 2.953, 6.031], [4.414, 4.549, 14.232], [8.752, 1.332, 12.929], [10.192, 8.669, 9.638], [0.957, 0.958, 12.941], [9.209, 6.753, 8.397], [0.376, 6.528, 6.579], [5.028, 0.92, 8.648], [9.675, 9.461, 12.106], [9.854, 1.72, 9.062], [5.696, 10.062, 8.148], [9.309, 6.097, 6.949], [1.32, 4.409, 7.56], [3.891, 6.082, 14.591], [7.26, 9.874, 20.55], [7.604, 5.86, 16.275], [2.006, 2.138, 22.315], [5.51, 3.51, 20.84], [8.967, 5.876, 18.442], [0.318, 3.405, 16.884], [3.762, 6.093, 21.943], [1.856, 8.54, 18.733], [2.01, 3.508, 20.842], [5.547, 9.889, 17.088], [9.009, 8.76, 20.843], [7.034, 8.447, 16.509], [5.512, 4.948, 22.366], [7.111, 2.024, 18.272], [0.215, 7.166, 18.214], [7.258, 7.348, 20.358], [0.262, 6.095, 21.943], [0.257, 7.347, 20.358], [9.01, 7.389, 22.316], [5.564, 8.499, 18.705], [1.823, 9.833, 17.035], [5.512, 10.198, 22.366], [1.978, 4.59, 17.053], [5.458, 0.74, 18.649], [0.301, 5.954, 16.544], [9.025, 2.994, 18.695], [2.007, 7.388, 22.318], [0.292, 8.516, 16.645], [2.009, 8.759, 20.844], [7.262, 6.095, 21.942], [3.754, 7.347, 20.359], [3.628, 3.583, 16.77], [0.26, 0.845, 21.94], [0.26, 9.872, 20.552], [0.411, 2.014, 18.318], [5.36, 6.114, 17.958], [2.2, 0.87, 18.243], [1.883, 0.483, 15.426], [0.256, 2.096, 20.356], [2.848, 6.176, 15.878], [8.735, 7.591, 14.812], [8.999, 4.468, 16.948], [7.188, 7.042, 18.06], [9.01, 10.198, 22.366], [3.753, 2.096, 20.357], [6.635, 8.04, 14.287], [0.262, 4.624, 20.553], [2.01, 10.197, 22.367], [2.098, 6.048, 18.429], [5.507, 2.14, 22.312], [3.659, 8.885, 16.953], [3.765, 7.295, 18.246], [2.013, 4.947, 22.368], [3.76, 0.846, 21.941], [9.007, 2.14, 22.312], [3.76, 4.623, 20.553], [5.508, 7.389, 22.314], [9.01, 3.51, 20.84], [7.448, 3.218, 16.707], [7.261, 0.846, 21.939], [3.759, 9.872, 20.553], [10.269, 0.376, 17.446], [2.039, 3.325, 18.752], [5.509, 8.76, 20.842], [3.902, 2.096, 18.154], [7.255, 2.099, 20.356], [5.549, 3.3, 18.682], [8.926, 9.554, 16.668], [9.011, 4.948, 22.366], [8.926, 8.459, 18.496], [7.261, 4.625, 20.55], [5.474, 9.853, 14.922], [7.498, 0.391, 17.123], [2.675, 2.655, 14.078], [5.672, 4.512, 16.346], [7.292, 9.581, 13.148], [5.154, 1.905, 13.888], [9.488, 9.885, 14.644], [1.144, 6.322, 15.166], [2.041, 0.058, 12.077], [4.576, 1.136, 16.433], [4.994, 10.148, 12.445], [10.014, 8.342, 14.496], [8.322, 6.031, 14.716], [6.211, 5.804, 11.07], [1.22, 4.948, 14.4], [10.143, 1.866, 12.939], [5.043, 0.874, 15.002]]}, "run_times": ["melt and quench of 2 cells with the learned potential PET-MAD, 64 runs (160 atoms): 3,147 to 11,234 s each on 4 vCPUs (AMD EPYC, Intel Xeon).", "r²SCAN relaxation, 128 runs (160 atoms): 100 to 1,109 s each on 16 vCPUs (AMD EPYC, Intel Xeon).", "HSE06 single point, 4 runs (160 atoms): 388 to 697 s each on 16 vCPUs (AMD EPYC, Intel Xeon)."]}